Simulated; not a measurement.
{"formula": "ZrVO4", "space_group": "P2/c", "property": "electronic permittivity and Born charges", "method": {"name": "HSE06 perturbation theory, with the ions held, on the structure from r²SCAN+U (U = 1 eV on V), in its magnetic order", "program": "dft", "known_error": "In our tests of HSE06 on 15 magnetic insulators, beside four in which it gave no value or didn't finish, the electronic permittivity was typically 6% from the measured one, and no crystal's mean error was much over 10%, except in two compounds of Eu, whose values were 20 and 51% too high."}, "notes": ["The indices and the reflectance, at normal incidence, hold well below the gap and above the vibrations, and the polarisability is by Clausius and Mossotti's relation. A single permittivity is a mean over directions, and the single index and the reflectance follow from the mean electronic permittivity. The principal indices are listed lowest first, and the birefringence is their spread.", "Tensors have x along a and y in the plane of a and b, and a Born tensor is that of the atom at its site's listed position, with a row for each direction of the field. An element's sites are numbered in the structure's order.", "The structure's stability wasn't tested in HSE06.", "The remaining notes are on the crystal's structure and ground state.", "r²SCAN+U can choose the wrong magnetic order, or give one to a crystal that really has none.", "A U can give moments to a compound with one d electron that really has none, as it does the metal SrVO₃, and VO₂, whose ions really pair."], "caution": "Some of these results are doubtful; see the notes after them.", "structure": {"cell": {"a": 4.865, "b": 5.153, "c": 5.022, "beta": 97}, "sites": [["Zr", "2e", 0, 0.2387, 0.25], ["V", "2f", 0.5, 0.6963, 0.25], ["O", "4g", 0.2377, 0.0811, 0.5958], ["O", "4g", 0.2548, 0.4345, 0.9836]], "relaxed_in": "r²SCAN+U (U = 1 eV on V)", "starting_structure": "a calculated one from the Alexandria database"}, "values": {"electronic_permittivity": 5.53, "refractive_index": 2.35, "principal_refractive_indices": [2.287, 2.32, 2.447], "birefringence": 0.16, "reflectance_below_the_gap": 0.163, "electronic_polarisability_Å3_per_formula_unit": 8.98, "electronic_permittivity_tensor": [[5.85, 0, 0.25], [0, 5.23, 0], [0.25, 0, 5.52]], "born_charges_e": [{"site": "Zr", "mean": 5.66, "tensor": [[5.9, 0, 0.1], [0, 5.25, 0], [0.2, 0, 5.83]]}, {"site": "V", "mean": 4.98, "tensor": [[5.46, 0, 0.42], [0, 4.55, 0], [0.5, 0, 4.93]]}, {"site": "O1", "mean": -2.71, "tensor": [[-2.84, -1.17, -0.97], [-1.17, -2.66, -0.07], [-1.11, -0.12, -2.63]]}, {"site": "O2", "mean": -2.61, "tensor": [[-2.85, 0.07, 0.71], [0.2, -2.24, -0.13], [0.77, -0.06, -2.75]]}]}, "ground_state": {"method": "r²SCAN+U", "program": "dft", "energy_above_hull_meV_per_atom": 5, "magnetic_order": "antiferromagnetic"}, "notes_on_the_results": {"notes": ["Where the gap without exact exchange is narrow or closed, as it is here, HSE06's electronic permittivity can be far off."]}, "run_times": {"this_property": ["HSE06 single point (24 atoms, 36 k-points, spin-polarised): 6.9 min on 16 vCPUs (AMD EPYC).", "HSE06 DFPT permittivity and Born charges with their ground state (24 atoms, 36 k-points, spin-polarised): 34 min on 32 vCPUs (AMD EPYC).", "Together these used 20 vCPU-hours."]}}